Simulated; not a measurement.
{"formula": "La2Zn", "space_group": "P4/mmm", "property": "magnetic ground state among collinear orders", "method": {"name": "r²SCAN", "program": "dft", "known_error": "On metals with no moment on V to Ni or in an f shell in our tests, it told rightly whether a magnet has a net moment or is an antiferromagnet in 4 of 7, gave moments to 7 of 18 that have no magnetic order, and made weak magnets' moments several times too large. Its competing phases and elements may have used any of our builds. Put on one zero, their energies agreed within 0.13 meV per atom in nine of ten, but about one magnetic run in fifty ended in another state."}, "notes": ["The moments are spins alone, and a site's is that within a sphere whose radius is about 0.4 of its atom's shortest bond.", "A label such as La1 counts that element's sites, in the structure's order.", "r²SCAN can give a metal moments that are too large, or that the real one lacks, and can choose the wrong order."], "caution": "Some of these results are doubtful; see the notes after them.", "values": {"magnetic_order": "antiferromagnetic", "kind_of_order_is_decided_in_this_method": true, "net_moment_μB_per_formula_unit": 0.0, "site_moments_μB": {"La1": [0.07, -0.07], "La3": [0.24, -0.24], "Zn": [0.05, -0.05]}, "list_of_orders": [{"order": "the ground state's order (spins opposed in 1/5 of the La3–La3 pairs at 5.35 Å and none at 7.27 Å)", "energy_meV_per_magnetic_atom": -35}, {"order": "spins opposed in 1/5 of the La3–La3 pairs at 5.35 Å and all at 7.27 Å", "energy_meV_per_magnetic_atom": -25}, {"order": "weak moments (no moment on La)", "energy_meV_per_magnetic_atom": 0}, {"order": "no moments", "energy_meV_per_magnetic_atom": 0.8}]}, "structure": {"cell": {"a": 3.801, "c": 12.651}, "sites": [["La", "1a", 0, 0, 0], ["La", "1d", 0.5, 0.5, 0.5], ["La", "2g", 0, 0, 0.2885], ["Zn", "2h", 0.5, 0.5, 0.148]], "relaxed_in": "r²SCAN", "starting_structure": "a calculated one from the Alexandria database"}, "ground_state": {"method": "r²SCAN", "program": "dft", "energy_above_hull_meV_per_atom": 10}, "notes_on_the_results": {"notes": ["By their coarse meshes of k-points, the list's energies can be several meV off.", "The crystal lies 10 meV per atom above another structure of this formula, one built by analogy with a form of La₂Mg, in space group I4/mmm.", "Spins are parallel out to 3.80 Å, and opposed in all of the La3–La3 pairs at 5.35 Å and in none at 5.38 Å. The spins form (001) layers 5.3 to 7.3 Å apart, two up and two down.", "This is the lowest state found from nine collinear starts. The list's distances and energies, per magnetic atom, are from rougher runs with fewer k-points, on the structure relaxed from parallel spins. With the two compared states relaxed and with the full k-points, this state lies 38 meV per magnetic atom below parallel spins. The atoms that count as magnetic here are half of the La."]}}